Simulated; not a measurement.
{"material": "HfSSe (S–Hf–Se from the bottom) on HfSe₂, parallel", "series": ["One layer on HfSe₂, parallel, on a common lattice: the upper layer changes", "HfSSe (S–Hf–Se from the bottom) on one layer, parallel, on a common lattice: the lower layer changes"], "method": "Plane-wave PAW DFT in VASP, with static nuclei and a dipole correction, for a free-standing stack. It's relaxed in r²SCAN+rVV10 at 380 eV and 12×12 k-points, and again in each of rev-vdW-DF2, optB86b-vdW and LDA, on that method's own lattice. The layers are strained to one lattice, at which their tensions cancel, so there is no moiré. HSE06-D3(BJ) gives single points on the r²SCAN+rVV10 structures, at 350 eV and 9×9 k-points. Levels are generalised Kohn–Sham ones, on the mesh and the lines of symmetry, or for HSE06 on its mesh and at the main method's edges and valleys. Spin–orbit coupling is left out unless it's named, and starts with spin were tried in r²SCAN+rVV10. Each layer's type of structure is assumed, and it may never have been made in that form. The whole upper layer is shifted along the cell's long diagonal, and at each shift only its mean place in the plane is held. Each stacking keeps its symmetry, which in the hollows is threefold. Barriers and stresses are read from a Fourier series through those energies and slopes. Real bilayers switch by moving their walls, so the barrier gives no coercive field. Where a gap is closed, or so small that the smearing lets charge cross it, those k-points are too few. So unless a doubt says otherwise, the levels there, and any step and moved electrons, are from single points with 30×30 k-points and a smearing of 0.01 eV. Two hollows whose steps are subtracted share those settings. A stacking's energy is also from those points if both it and the first hollow have one. The structures, modes, binding energies, sliding curves and barriers keep the usual settings. The FFT grids are set by hand, so that compared runs share them, and VASP warns wherever one is under its accurate size.", "definitions": "In the eclipsed stacking the facing anions lie over each other, and the hollow ones are a third and two thirds of the cell's long diagonal from it. A stacking's letters are its planes' sites from the bottom, with capitals for the anions and a space between layers. Two layers are parallel if the sites run the same way from the first plane of each to its second. The binding energy is against the layers alone on the same lattice, per area of one interface, and a spacing is between the facing planes of atoms. The potential's step is the electrostatic potential in the vacuum above less that below, and so is positive where the dipole points up. An electron's vacuum level is that much higher below than above. The polarisation is the dipole per area, which is ε₀ times the step. The moved electrons are those that cross the middle of a gap as the layers are put together.", "known_errors": ["Against measurements, r²SCAN+rVV10's mean absolute error, as a share of their mean, is 16% for the steps of BN's and four dichalcogenides' parallel stacks of 2 to 6 layers (chiefly Wang et al., arXiv:2108.07659, and Cao et al., arXiv:2407.20303; 14 values, mostly too low; 18% in changes between like cases, with 13 of 16 the right way; mark met); 2.8% for a BN bilayer's steps up to 1.7 GPa (arXiv:2609.30491; 5 values, mostly too high; 13% in changes between like cases, with 10 of 10 the right way; mark met); 6% for the splittings at K between the layers of WSe₂ (2 values; 36% in changes between like cases, with 1 of 1 the right way; mark met); 7% for bilayers' shear modes (10 values, mostly too low; 29% in changes between like cases, with 4 of 4 the right way; mark met); 6% for their breathing modes (7 values, mostly too low; 48% in changes between like cases, with 5 of 5 the right way; mark met); 51% for a shear wall's width in WS₂ (Weston et al., arXiv:1911.12664, who don't define it; 1 value, too high; mark missed); 0.3% for hexagonal layers' lattice constants, against their bulk crystals' (11 values, mostly too high; 2.2% in changes between like cases, with 53 of 53 the right way; mark met); 1.6% for the distances between layers' middles, against their bulk crystals' (13 values, mostly too high; 3.4% in changes between like cases, with 67 of 67 the right way; mark met). The marks are our own, and were set beforehand.", "Barriers and binding energies weren't checked against measurements. In an early sample of these bilayers, the bridge's energy differs from the RPA's by 6% (40 cases, and 30% at worst) in r²SCAN+rVV10, and by 77% (40 cases, mostly above, and 124% at worst) in HSE06-D3(BJ). Neither the RPA nor HSE06-D3(BJ) has its own spacings, on which that energy depends steeply.", "The LDA has no long-range dispersion. Its binding energies in an early sample of bilayers differ from r²SCAN+rVV10's by 34% (144 cases, mostly below, and 50% at worst).", "In an early sample, Quantum ESPRESSO differs from VASP by 7% (47 cases, mostly below, and at worst −9.9 against +1.9 mV) in the step, and 11% (56 cases, mostly below, and 18% at worst) in the bridge's energy. Each such percentage is the sum of the differences' sizes over the sum of the values'. A later case can differ by more than the sample's worst.", "A Janus layer's own step differs between the codes through Quantum ESPRESSO's potentials, which were made for PBE. In one MoSSe layer its step is 11% under VASP's with PseudoDojo's and 5% over with SG15's, while harder potentials move VASP's by under 2%.", "Band edges and gaps weren't checked against measurements. These methods' gaps, HSE06's included, are usually under a free layer's quasiparticle gap."], "doubts": ["Some of these results are doubtful; see the notes after them."], "layers_from_the_bottom": [{"layer": "HfSe₂", "structure": "octahedral (T)", "r²SCAN+rVV10": {"own_lattice_constant_A": 3.748, "strain_percent": -0.85, "size_of_its_own_step_V": 0.0}}, {"layer": "HfSSe (S–Hf–Se from the bottom)", "structure": "octahedral (T)", "r²SCAN+rVV10": {"own_lattice_constant_A": 3.687, "strain_percent": 0.81, "size_of_its_own_step_V": 0.069}}], "symmetry": "The two hollow stackings aren't related by symmetry, so they can differ in energy, and their dipoles needn't be opposite.", "lattice_constant_A": {"r²SCAN+rVV10": 3.716, "rev-vdW-DF2": 3.703, "optB86b-vdW": 3.698, "LDA": 3.645}, "binding_energy_in_the_lower_hollow_meV_per_A2": {"r²SCAN+rVV10": 17.28, "LDA": 12.84}, "stackings": {"first hollow": {"sites": "AbC AbC", "spacing_A": {"r²SCAN+rVV10": 3.08, "rev-vdW-DF2": 2.987, "optB86b-vdW": 2.996, "LDA": 2.84}, "potential's_step_mV": {"r²SCAN+rVV10": -41.2, "rev-vdW-DF2": -3.0, "optB86b-vdW": 1.5, "LDA": -24.6, "HSE06-D3(BJ)": -33.0}, "upward_force_left_on_the_upper_layer_eV_per_A_per_cell": {"HSE06-D3(BJ)": -0.118}, "electrons_moved_up_1e12_per_cm2": {"r²SCAN+rVV10": [-0.31]}, "shear_mode_of_rigid_layers_per_cm": {"r²SCAN+rVV10": 14.5, "rev-vdW-DF2": 15.3, "optB86b-vdW": 15.1, "LDA": 16.4}, "breathing_mode_of_rigid_layers_per_cm": {"r²SCAN+rVV10": 28.0, "rev-vdW-DF2": 29.4, "optB86b-vdW": 29.0, "LDA": 32.1}, "gap_eV": {"r²SCAN+rVV10": 0.797, "LDA": 0.141, "HSE06": 1.147}, "valence_and_conduction_edges_against_the_vacuum_above_eV": {"r²SCAN+rVV10": [-5.862, -5.065], "LDA": [-5.516, -5.375], "HSE06": [-6.04, -4.892]}, "their_places": {"r²SCAN+rVV10": ["Γ, with 99% and 1% on the layers from the bottom", "M, with 71% and 29% on the layers from the bottom"], "rev-vdW-DF2 with spin–orbit coupling": ["Γ, with 99% and 1% on the layers from the bottom", "M, with 45% and 55% on the layers from the bottom"], "HSE06": ["Γ, with 99% and 1% on the layers from the bottom", "M, with 80% and 20% on the layers from the bottom"]}}, "second hollow": {"sites": "AbC BcA", "energy_over_the_first_hollow_meV_per_cell": {"r²SCAN+rVV10": 21.36, "optB86b-vdW": 27.3, "LDA": 39.03, "HSE06-D3(BJ)": 33.19}, "spacing_A": {"r²SCAN+rVV10": 3.208, "rev-vdW-DF2": 3.139, "optB86b-vdW": 3.147, "LDA": 3.034}, "potential's_step_mV": {"r²SCAN+rVV10": -90.1, "rev-vdW-DF2": -63.1, "optB86b-vdW": -54.9, "LDA": -101.1, "HSE06-D3(BJ)": -79.0}, "upward_force_left_on_the_upper_layer_eV_per_A_per_cell": {"HSE06-D3(BJ)": -0.112}, "electrons_moved_up_1e12_per_cm2": {"r²SCAN+rVV10": [0.74]}, "shear_mode_of_rigid_layers_per_cm": {"r²SCAN+rVV10": 9.5, "rev-vdW-DF2": 8.9, "optB86b-vdW": 8.9, "LDA": 7.2}, "breathing_mode_of_rigid_layers_per_cm": {"r²SCAN+rVV10": 26.6, "rev-vdW-DF2": 27.2, "optB86b-vdW": 26.9, "LDA": 27.3}, "gap_eV": {"r²SCAN+rVV10": 0.734, "LDA": 0.064, "HSE06": 1.079}, "valence_and_conduction_edges_against_the_vacuum_above_eV": {"r²SCAN+rVV10": [-5.897, -5.163], "LDA": [-5.568, -5.504], "HSE06": [-6.074, -4.995]}, "their_places": {"r²SCAN+rVV10": ["Γ, with 99% and 1% on the layers from the bottom", "M, with 66% and 34% on the layers from the bottom"], "rev-vdW-DF2 with spin–orbit coupling": ["Γ, with 99% and 1% on the layers from the bottom", "M, with 58% and 42% on the layers from the bottom"], "HSE06": ["Γ, with 99% and 1% on the layers from the bottom", "M, with 68% and 32% on the layers from the bottom"]}}, "bridge": {"sites": "midway between the hollows", "energy_over_the_first_hollow_meV_per_cell": {"r²SCAN+rVV10": 24.14, "LDA": 33.18, "HSE06-D3(BJ)": 37.59}, "spacing_A": {"r²SCAN+rVV10": 3.23, "LDA": 3.022}, "potential's_step_mV": {"r²SCAN+rVV10": -65.6, "LDA": -71.7, "HSE06-D3(BJ)": -54.2}, "upward_force_left_on_the_upper_layer_eV_per_A_per_cell": {"HSE06-D3(BJ)": -0.111}}, "eclipsed": {"sites": "AbC CaB", "energy_over_the_first_hollow_meV_per_cell": {"r²SCAN+rVV10": 77.33, "optB86b-vdW": 79.79, "LDA": 75.11, "HSE06-D3(BJ)": 124.77}, "spacing_A": {"r²SCAN+rVV10": 3.664, "rev-vdW-DF2": 3.563, "optB86b-vdW": 3.565, "LDA": 3.443}, "potential's_step_mV": {"r²SCAN+rVV10": -60.9, "rev-vdW-DF2": -37.4, "optB86b-vdW": -30.6, "LDA": -78.1, "HSE06-D3(BJ)": -47.7}, "upward_force_left_on_the_upper_layer_eV_per_A_per_cell": {"HSE06-D3(BJ)": -0.1}}}, "sliding_between_the_hollows": {"change_in_the_step_from_the_first_to_the_second_mV": {"r²SCAN+rVV10": -48.9, "rev-vdW-DF2": -60.1, "optB86b-vdW": -56.4, "LDA": -76.5, "HSE06-D3(BJ)": -46.0}, "half_the_change_in_polarisation_pC_per_m": {"r²SCAN+rVV10": 0.217, "rev-vdW-DF2": 0.266, "optB86b-vdW": 0.25, "LDA": 0.339, "HSE06-D3(BJ)": 0.204}, "methods_agree_on_that_change's_sign": "yes", "methods_agree_on_the_lower_hollow": "yes", "barrier_from_the_lower_hollow_meV_per_cell": {"r²SCAN+rVV10": 26.0, "LDA": 40.01}, "barrier_from_the_lower_hollow_meV_per_A2": {"r²SCAN+rVV10": 2.174, "LDA": 3.476}, "barrier_from_the_higher_hollow_meV_per_cell": {"r²SCAN+rVV10": 4.64, "LDA": 0.99}, "largest_shear_stress_out_of_the_lower_hollow_MPa": {"r²SCAN+rVV10": 420.0, "optB86b-vdW": 472.0, "LDA": 589.0}}, "r²SCAN+rVV10_along_the_long_diagonal": {"shift_from_the_eclipsed_stacking_A": [0.0, 1.073, 2.146, 2.682, 3.219, 3.755, 4.291, 5.364], "energy_meV_per_cell": [77.33, 49.46, 0.0, 11.37, 24.14, 25.11, 21.36, 52.87], "spacing_A": [3.664, 3.429, 3.08, 3.149, 3.23, 3.241, 3.208, 3.453], "potential's_step_mV": [-60.9, -59.6, -41.2, -49.4, -65.6, -80.8, -90.1, -66.8]}, "r²SCAN+rVV10_structure_in_the_first_hollow": {"cell_A": [[3.2185, -1.8582, 0.0], [3.2185, 1.8582, 0.0], [0.0, 0.0, 24.0]], "fractional_positions": {"Se": "0.0000 0.0000 0.3085; 0.6667 0.6667 0.4395; 0.6667 0.6667 0.6915", "Hf": "0.3333 0.3333 0.3740; 0.3333 0.3333 0.6251", "S": "0.0000 0.0000 0.5678"}}, "notes_on_the_results": {"doubts": ["In LDA the gap in the first hollow is under 0.15 eV, or closed (bands that overlap can show as a negative gap, or as a small positive one). So small a gap is rough, since the k-mesh and the smearing can move it by a few hundredths of an eV or more.", "In rev-vdW-DF2 with spin–orbit coupling and LDA the gap in the second hollow is under 0.15 eV, or closed (bands that overlap can show as a negative gap, or as a small positive one). So small a gap is rough, since the k-mesh and the smearing can move it by a few hundredths of an eV or more."]}, "run_times": ["r²SCAN+rVV10 relaxation in VASP, 15 runs (3 to 6 atoms): 48 to 621 s each on 8 vCPUs (AMD EPYC, Intel Xeon).", "r²SCAN+rVV10 relaxation in VASP, 6 runs (6 atoms): 344 to 455 s each on 16 vCPUs (AMD EPYC, Intel Xeon).", "r²SCAN+rVV10 single point and bands in VASP, 2 runs (6 atoms): 136 to 214 s each on 16 vCPUs (AMD EPYC).", "r²SCAN+rVV10 single points in VASP, 2 runs (6 atoms): 544 to 673 s each on 8 vCPUs (AMD EPYC).", "rev-vdW-DF2 relaxation in VASP, 18 runs (3 to 6 atoms): 31 to 839 s each on 8 vCPUs (AMD EPYC, Intel Xeon).", "rev-vdW-DF2 single point and bands in VASP, 2 runs (6 atoms): 180 to 200 s each on 8 vCPUs (AMD EPYC).", "rev-vdW-DF2 single point and bands with spin–orbit coupling in VASP, 2 runs (6 atoms): 399 to 604 s each on 16 vCPUs (AMD EPYC, Intel Xeon).", "rev-vdW-DF2 single points in VASP, 2 runs (6 atoms): 226 to 321 s each on 8 vCPUs (AMD EPYC, Intel Xeon).", "optB86b-vdW relaxation in VASP, 18 runs (3 to 6 atoms): 37 to 933 s each on 8 vCPUs (AMD EPYC, Intel Xeon).", "optB86b-vdW single point and bands in VASP, 2 runs (6 atoms): 111 to 151 s each on 8 vCPUs (AMD EPYC).", "optB86b-vdW single points in VASP, 2 runs (6 atoms): 262 to 297 s each on 8 vCPUs (Intel Xeon).", "LDA relaxation in VASP, 18 runs (3 to 6 atoms): 20 to 1,517 s each on 8 vCPUs (AMD EPYC, Intel Xeon).", "LDA single point and bands in VASP, 2 runs (6 atoms): 122 to 351 s each on 8 vCPUs (AMD EPYC).", "LDA single point and bands in VASP, 2 runs (6 atoms): 74 to 126 s each on 32 vCPUs (AMD EPYC, Intel Xeon).", "LDA single points in VASP, 2 runs (6 atoms): 286 to 301 s each on 8 vCPUs (AMD EPYC).", "HSE06-D3(BJ) single point in VASP, 4 runs (6 atoms): 993 to 2,721 s each on 32 vCPUs (AMD EPYC, Intel Xeon).", "r²SCAN+rVV10 single points with spin in VASP, 2 runs (6 atoms): 389 to 470 s each on 8 vCPUs (Intel Xeon).", "r²SCAN+rVV10 single points of the layers, together and alone, in VASP, 2 runs (6 atoms): 148 to 223 s each on 8 vCPUs (AMD EPYC)."]}